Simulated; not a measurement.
{"formula": "Ag2CdSnTe2Se2", "space_group": "Fmm2", "property": "phonon spectrum", "method": {"name": "harmonic phonons by finite displacements in r²SCAN+rVV10", "program": "The DFT code for the forces and phonopy 4.13 for the dynamical matrices, with our own scripts for the force constants, their interpolation and the sums", "known_error": "In our tests on crystals that r²SCAN makes metals without moments, the entropy at 298 K was typically 2% from the measured one and at worst 13% too low (13 crystals), the highest optical frequency at Γ, without any longitudinal shift, typically 4% and at worst 14% (14), and the zone's boundary wasn't tested. Those tests had phonopy's usual interpolation, and not this one, which hasn't been tested against measurement. It's least sure for the softest sound waves, which it can make too stiff or too soft, and so for the displacements, above all in layers, chains or molecules."}, "notes": ["The force constants are from frozen waves at 5 distinct wavevectors, on a superlattice that is at least 12 Å across. The softest waves were calculated again with more k-points.", "The electrons are smeared by 0.15 eV, which weakens any anomaly that comes from the Fermi surface.", "The sums over the modes are given whether or not the crystal survives to each temperature, and leave out anharmonicity, thermal expansion and the electrons' part.", "The k-points can move a metal's low modes far: in our tests a denser mesh raised one by half in one metal, and made a large imaginary one real in another.", "An instability that the Fermi surface causes between the calculated wavevectors could be missed, as could a weak one to a uniform strain.", "The Debye temperature is that of a Debye spectrum with the same mean frequency, and can lie far from the usual one, which rests on the sound waves.", "Wavevectors q are in the reciprocal axes of the conventional cell.", "The values leave out spin–orbit coupling.", "The remaining notes are on the crystal's structure and ground state.", "r²SCAN+rVV10 puts Cu's and Ag's filled d levels too high, so such a compound's gap is typically 0.6 to 1.1 eV too narrow, and can close."], "caution": "Some of these results are doubtful; see the notes after them.", "values": {"has_imaginary_modes": false, "highest_frequency_cm-1": 218, "optical_frequencies_at_gamma_cm-1": [18, 26, 29, 50, 52, 54, 107, 107, 116, 126, 131, 138, 140, 154, 159, 161, 166, 170, 185, 206, 210], "frequencies_at_zone_boundary_cm-1": {"q = (0, 0, 1)": [12, 21, 21, 31, 33, 42, 43, 46, 73, 82, 112, 118, 130, 139, 140, 142, 153, 160, 160, 165, 167, 188, 208, 218], "q = (1, 0, 0)": [15, 27, 27, 27, 28, 33, 41, 47, 95, 97, 99, 104, 126, 139, 139, 141, 159, 159, 160, 166, 168, 189, 206, 215], "q = (0, 1, 0)": [16, 25, 26, 27, 32, 36, 45, 48, 93, 96, 101, 103, 126, 138, 142, 143, 155, 156, 159, 168, 168, 187, 207, 213], "q = (1/2, 1/2, 1/2)": [24, 26, 30, 31, 42, 48, 53, 55, 82, 85, 101, 105, 131, 134, 137, 146, 151, 152, 165, 166, 171, 192, 205, 215]}, "dispersion_cm-1": {"(ζ, 0, 0)": {"ζ = 0": [0, 0, 0, 18, 26, 29, 50, 52, 54, 107, 107, 116, 127, 131, 138, 140, 154, 159, 161, 166, 170, 185, 206, 210], "ζ = 1/4*": [13, 14, 24, 26, 29, 35, 47, 48, 58, 106, 107, 111, 129, 131, 139, 141, 153, 159, 160, 168, 169, 185, 206, 210], "ζ = 1/2*": [21, 26, 28, 29, 32, 42, 42, 56, 64, 102, 106, 106, 129, 134, 141, 141, 153, 158, 161, 168, 171, 187, 206, 212], "ζ = 3/4*": [21, 26, 29, 29, 35, 37, 41, 46, 83, 99, 103, 104, 127, 137, 140, 142, 156, 159, 161, 166, 170, 188, 206, 214], "ζ = 1": [15, 27, 27, 27, 28, 33, 41, 47, 95, 97, 99, 104, 126, 139, 139, 141, 159, 159, 160, 166, 168, 189, 206, 215]}, "(0, ζ, 0)": {"ζ = 0": [0, 0, 0, 18, 26, 29, 50, 52, 54, 107, 107, 116, 127, 131, 138, 140, 154, 159, 161, 166, 170, 185, 206, 210], "ζ = 1/4*": [12, 13, 21, 30, 30, 31, 48, 52, 55, 104, 108, 113, 127, 134, 135, 143, 152, 160, 161, 166, 169, 187, 206, 209], "ζ = 1/2*": [17, 26, 27, 31, 33, 45, 47, 53, 61, 99, 108, 109, 127, 134, 137, 145, 151, 158, 162, 167, 168, 189, 207, 210], "ζ = 3/4*": [18, 28, 29, 32, 34, 37, 43, 50, 81, 97, 104, 106, 127, 136, 141, 145, 153, 156, 162, 165, 170, 188, 208, 212], "ζ = 1": [16, 25, 26, 27, 32, 36, 45, 48, 93, 96, 101, 103, 126, 138, 142, 143, 155, 156, 159, 168, 168, 187, 207, 213]}, "(0, 0, ζ)": {"ζ = 0": [0, 0, 0, 18, 26, 29, 50, 52, 54, 107, 107, 116, 127, 131, 138, 140, 154, 159, 161, 166, 170, 185, 206, 210], "ζ = 1/4*": [8, 9, 20, 21, 27, 27, 49, 51, 52, 106, 108, 116, 127, 132, 138, 140, 153, 159, 161, 167, 169, 185, 206, 211], "ζ = 1/2*": [15, 16, 22, 26, 29, 40, 46, 49, 49, 100, 109, 117, 128, 135, 140, 140, 152, 159, 160, 167, 168, 186, 207, 213], "ζ = 3/4*": [16, 19, 20, 30, 32, 43, 44, 47, 61, 91, 111, 118, 129, 138, 140, 142, 152, 159, 160, 166, 167, 187, 208, 216], "ζ = 1": [12, 21, 21, 31, 33, 42, 43, 46, 73, 82, 112, 118, 130, 139, 140, 142, 153, 160, 160, 165, 167, 188, 208, 218]}}, "density_of_states": {"bin_width_cm-1": 20, "percent_of_modes": [3, 18, 13, 2, 6, 8, 11, 14, 12, 4, 8]}, "mean_frequency_cm-1": 109, "mean_frequency_by_element_cm-1": {"Ag": 77, "Cd": 90, "Sn": 132, "Te": 107, "Se": 141}, "debye_temperature_of_the_mean_frequency_K": 210, "widest_gap_cm-1": 13, "branch_groups": [{"branches": 12, "range_cm-1": [0, 118], "kinetic_energy_percent": {"Ag": 38, "Te": 20, "Cd": 16, "Se": 13, "Sn": 12}}, {"branches": 9, "range_cm-1": [126, 172], "kinetic_energy_percent": {"Se": 37, "Te": 34, "Ag": 15, "Cd": 11}}, {"branches": 1, "range_cm-1": [185, 192], "kinetic_energy_percent": {"Sn": 55, "Te": 39}}, {"branches": 2, "range_cm-1": [205, 218], "kinetic_energy_percent": {"Se": 53, "Sn": 43}}], "zero_point_energy_meV_per_atom": 20.3, "vibrational_free_energy_meV_per_atom": {"50 K": 18, "100 K": 9, "200 K": -23, "298 K": -66, "600 K": -243, "1000 K": -538}, "vibrational_entropy_J_per_K_mol_atoms": {"50 K": 11.1, "100 K": 22.4, "200 K": 37.5, "298 K": 47.1, "600 K": 64.2, "1000 K": 76.9}, "isochoric_heat_capacity_J_per_K_mol_atoms": {"50 K": 12.6, "100 K": 19.7, "200 K": 23.4, "298 K": 24.2, "600 K": 24.8, "1000 K": 24.9}, "isochoric_specific_heat_at_298_K_J_per_g_K": 0.225, "mean_on_site_force_constant_N_per_m": {"Ag": 53, "Cd": 72, "Sn": 158, "Te": 109, "Se": 109}, "rms_displacement_along_one_axis_at_298_K_Å": {"Ag": 0.219, "Cd": 0.168, "Sn": 0.127, "Te": 0.16, "Se": 0.15}, "rms_displacement_along_one_axis_at_0_K_Å": {"Ag": 0.058, "Cd": 0.051, "Sn": 0.042, "Te": 0.045, "Se": 0.049}, "rms_displacement_by_axis_at_298_K_Å": {"Ag": {"a": 0.229, "b": 0.204, "c": 0.225}, "Cd": {"a": 0.164, "b": 0.162, "c": 0.178}, "Sn": {"a": 0.128, "b": 0.127, "c": 0.126}, "Te": {"a": 0.196, "b": 0.135, "c": 0.142}, "Se": {"a": 0.132, "b": 0.171, "c": 0.143}}}, "structure": {"cell": {"a": 8.651, "b": 8.917, "c": 12.577}, "sites": [["Ag", "8b", 0.25, 0.25, 0], ["Cd", "4a", 0, 0, 0.227], ["Sn", "4a", 0, 0, 0.733], ["Te", "8c", 0, 0.2483, 0.8635], ["Se", "8d", 0.2396, 0, 0.6099]], "relaxed_in": "r²SCAN+rVV10", "starting_structure": "a calculated one from the Open Quantum Materials Database"}, "ground_state": {"method": "r²SCAN+rVV10", "program": "dft", "energy_above_hull_meV_per_atom": 49, "magnetic_order": "none"}, "notes_on_the_results": {"notes": ["For the interpolation, each force constant is shared among its pair's periodic images, with weights that fall as the seventh power of their distance, and the shares are then adjusted to meet Born and Huang's conditions of rotational invariance and zero stress. That leaves the modes at the superlattice's own wavevectors as they were calculated.", "The zone's boundary is listed only where a wave doubles the cell. The softest mode there has 68% of its kinetic energy on Ag and 23% on Te. Ag moves furthest.", "It's calculated as a metal, without LO–TO splitting, so if the real crystal has a gap, the top of each band of modes may be too low.", "The dispersion's lines are in the reciprocal axes of the conventional cell, and run from Γ up to the wave that doubles the primitive cell. A point with * is interpolated, which is least sure for the lowest branches, and can make a real mode imaginary, or an imaginary one real."]}, "run_times": {"this_property": ["r²SCAN+rVV10 single point, 87 runs: from 22 s (8 atoms, 480 k-points) to 3.0 min (16 atoms, 480 k-points) on 16 vCPUs (AMD EPYC), summing to 2.3 h.", "phonopy, phonon spectrum and thermal properties from given force constants (8 atoms): 2 s on 4 vCPUs (AMD EPYC).", "phonopy, phonon spectrum and thermal properties from given force constants (8 atoms): 1 s on 1 vCPU (Intel Xeon).", "phonopy, phonon density of states from given force constants (8 atoms): 1 s on 1 vCPU (Intel Xeon).", "phonopy, phonon dispersion from given force constants (8 atoms): 1 s on 1 vCPU (Intel Xeon).", "Together these used 37 vCPU-hours."]}}